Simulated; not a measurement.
{"formula": "Ba2RhRuO6", "space_group": "C2/m", "property": "magnetic ground state among collinear orders", "method": {"name": "r²SCAN", "program": "dft", "known_error": "On insulators without a U in our tests, it told rightly whether a magnet has a net moment or is an antiferromagnet in 124 of 135, missed measured ordered moments by 0.4 μB on average, and gave an order to 9 of 22 that really have none. Its competing phases and elements may have used any of our builds. Put on one zero, their energies agreed within 0.13 meV per atom in nine of ten, but about one magnetic run in fifty ended in another state."}, "notes": ["The moments are spins alone, and a site's is that within a sphere whose radius is about 0.4 of its atom's shortest bond. That holds only a third to three quarters of a 4d or 5d ion's spin.", "A label such as Ru1 counts that element's sites, in the structure's order."], "caution": "Some of these results are doubtful; see the notes after them.", "structure": {"cell": {"a": 9.966, "b": 5.74, "c": 10.118, "beta": 108.07}, "sites": [["Ba", "4i", 0.1202, 0, 0.3739], ["Ba", "4i", 0.294, 0, 0.8664], ["Rh", "4i", 0.4035, 0, 0.2304], ["Ru", "2a", 0, 0, 0], ["Ru", "2d", 0, 0.5, 0.5], ["O", "4i", 0.188, 0, 0.141], ["O", "4i", 0.396, 0, 0.6382], ["O", "8j", 0.0637, 0.2406, 0.8954], ["O", "8j", 0.1209, 0.2697, 0.6271]], "relaxed_in": "r²SCAN", "starting_structure": "a calculated one from the Alexandria database"}, "values": {"magnetic_order": "ferrimagnetic", "kind_of_order_is_decided_in_this_method": true, "net_moment_μB_per_formula_unit": 0.0, "site_moments_μB": {"Rh": -0.07, "Ru1": 1.43, "Ru2": -1.37, "O4": -0.12, "O2": -0.11, "O3": 0.14, "O1": 0.1}, "list_of_orders_from_another_structure_or_filling": [{"order": "spins opposed in 2/3 of the Ru–Ru pairs at 5.76 Å and 2/3 at 5.85 Å", "energy_meV_per_magnetic_atom": -21}, {"order": "the ground state's order (spins opposed in none of the Ru–Ru pairs at 5.76 Å and all at 5.85 Å)", "energy_meV_per_magnetic_atom": -21}, {"order": "spins opposed in 1/4 of the Ru–Ru pairs at 5.76 Å and 3/4 at 5.85 Å", "energy_meV_per_magnetic_atom": -18.6}, {"order": "spins opposed in 2/3 of the Ru–Ru pairs at 5.76 Å and half at 5.85 Å", "energy_meV_per_magnetic_atom": -17.9}, {"order": "parallel spins", "energy_meV_per_magnetic_atom": 0}]}, "ground_state": {"method": "r²SCAN", "program": "dft", "energy_above_hull_meV_per_atom": 0}, "notes_on_the_results": {"notes": ["By their coarse meshes of k-points, the list's energies can be several meV off.", "The runs in the list of orders had another structure, spin state or filling of the orbitals than the ground state, so their energies don't measure the coupling of its spins.", "The crystal's relaxation began in space group R-3m with 20 atoms in the primitive cell, and didn't keep that symmetry.", "Spins are parallel out to 5.75 Å, and opposed in all of the Ru1–Ru2 pairs at 5.82 Å and in all at 5.90 Å.", "This is the lowest state found from ten collinear starts. The list's distances and energies, per Ru, are from rougher runs with fewer k-points, on the structure to which parallel spins first relaxed. With the two compared states relaxed and with the full k-points, this state lies 16.4 meV per Ru below parallel spins. The order that is lowest in the list ends 0.7 meV per Ru above this one. The list leaves out further states, from −14.3 up.", "Parallel spins gain 29 meV per Ru by a distortion that changes the crystal's symmetry, to which an opposed order led, and the comparison allows for that.", "Without a U, the gap in r²SCAN of a compound with moments on an open d shell can be several times too narrow.", "The ground state leaves out spin–orbit coupling, which is strong on Ru, and can change or remove the moments, and with them the order and any gap."]}}